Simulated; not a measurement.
{"material": "YNi2Ge2", "structure_type": "space group I4/mmm", "space_group": "I4/mmm (139)", "method": "Plane-wave PAW DFT, on a perfect, fully ordered crystal. r²SCAN, PBEsol and RPBE each relaxed it at 0 K within its space group, and searched its primitive cell for a lower electronic or magnetic state. Each keeps its own lattice. The main method is r²SCAN, whose lattice and moments any further method takes, with no such search. Spin–orbit coupling is left out unless it's named. Each film or square line is a flawless single crystal at 295 K, with the bulk's bands, and with walls that are assumed to scatter every electron diffusely. Grain boundaries, liners, surface states and confinement are left out, so the narrowest widths only show that model's limit. It's solved in the relaxation-time approximation, in which each state takes the transport time of the nearest patch of the Fermi surface in the bulk's full Boltzmann solution for scattering by phonons. A mean is over 192 evenly spread orientations, as for long grains in series.", "lab_check": "This model passed its lab check on elemental metals' films. With diffuse faces the main method differed from 16 measured rises in resistivity of thin single-crystal films, of 6 elemental metals and nearly all from one laboratory, by 39% on average (12 too low), where our limit for passing is 50%, and gave about half of the one magnet's. It differed from 12 less certain values by a factor of 1.5 on average. An earlier study of this model missed a stricter limit on more films. Lines are unchecked. No compound has a firm check.", "conventional_cell_by_method": {"r²SCAN": {"a_A": 4.0383, "c_A": 9.7522}, "PBEsol": {"a_A": 4.0105, "c_A": 9.7092}, "RPBE": {"a_A": 4.1058, "c_A": 9.9174}}, "primitive_cell_in_r²SCAN": {"vectors_A": [[-2.0191, 2.0191, 4.8761], [2.0191, -2.0191, 4.8761], [2.0191, 2.0191, -4.8761]], "fractional_sites": [["Y", 0.0, 0.0, 0.0], ["Ni", 0.75, 0.25, 0.5], ["Ni", 0.25, 0.75, 0.5], ["Ge", 0.3706, 0.3706, 0.0], ["Ge", 0.6294, 0.6294, 0.0]]}, "largest_difference_from_a_fuller_solution_on_the_Cartesian_axes_at_5_to_20_nm_percent": {"r²SCAN": 1.7, "PBEsol": 1.7, "RPBE": 1.7, "r²SCAN with spin–orbit coupling": 1.7}, "widths_nm": [2, 3, 4, 5, 7, 10, 15, 20, 30, 50], "mean_resistivity_uohm_cm": {"r²SCAN": {"bulk": 24.3, "film": [53.7, 44.8, 40.0, 37.0, 33.5, 30.7, 28.5, 27.4, 26.3, 25.5], "line": [84.3, 65.0, 55.1, 49.1, 42.0, 36.7, 32.5, 30.3, 28.3, 26.6]}, "PBEsol": {"bulk": 24.4, "film": [53.1, 44.3, 39.7, 36.8, 33.3, 30.6, 28.4, 27.4, 26.3, 25.5], "line": [83.0, 64.1, 54.4, 48.5, 41.6, 36.4, 32.3, 30.2, 28.2, 26.6]}, "RPBE": {"bulk": 27.0, "film": [57.0, 47.8, 42.9, 39.8, 36.1, 33.3, 31.1, 30.0, 29.0, 28.1], "line": [88.1, 68.3, 58.1, 52.0, 44.8, 39.3, 35.1, 33.0, 30.9, 29.3]}, "r²SCAN with spin–orbit coupling": {"bulk": 24.5, "film": [53.9, 45.0, 40.2, 37.2, 33.6, 30.9, 28.7, 27.6, 26.5, 25.7], "line": [84.5, 65.2, 55.3, 49.2, 42.2, 36.8, 32.6, 30.5, 28.4, 26.8]}}, "least_and_most_of_the_orientations_tried_in_r²SCAN_uohm_cm": {"film": {"5 nm": [21.4, 44.2], "10 nm": [18.4, 36.9], "20 nm": [16.8, 32.9]}, "line": {"5 nm": [27.5, 58.1], "10 nm": [21.5, 43.7], "20 nm": [18.3, 36.2]}}, "by_top_face_in_r²SCAN_uohm_cm": {"(001), with the current along [100]": {"film": {"5 nm": 43.5, "10 nm": 36.8, "20 nm": 32.9}, "line": {"5 nm": 57.7, "10 nm": 43.5, "20 nm": 36.1}}, "(001), with the current at right angles to [100]": {"film": {"5 nm": 43.5, "10 nm": 36.8, "20 nm": 32.9}, "line": {"5 nm": 57.7, "10 nm": 43.5, "20 nm": 36.1}}, "(100), with the current along [010]": {"film": {"5 nm": 42.6, "10 nm": 35.7, "20 nm": 32.1}, "line": {"5 nm": 57.7, "10 nm": 43.5, "20 nm": 36.1}}, "(100), with the current at right angles to [010]": {"film": {"5 nm": 21.4, "10 nm": 18.4, "20 nm": 16.8}, "line": {"5 nm": 27.5, "10 nm": 21.5, "20 nm": 18.3}}, "(110), with the current along [1-11]": {"film": {"5 nm": 26.8, "10 nm": 22.8, "20 nm": 20.7}, "line": {"5 nm": 38.6, "10 nm": 28.2, "20 nm": 23.2}}, "(110), with the current at right angles to [1-11]": {"film": {"5 nm": 36.0, "10 nm": 30.7, "20 nm": 28.0}, "line": {"5 nm": 51.4, "10 nm": 38.4, "20 nm": 31.7}}, "(101), with the current along [010]": {"film": {"5 nm": 43.9, "10 nm": 36.3, "20 nm": 32.4}, "line": {"5 nm": 58.1, "10 nm": 43.7, "20 nm": 36.2}}, "(101), with the current at right angles to [010]": {"film": {"5 nm": 27.3, "10 nm": 22.0, "20 nm": 19.5}, "line": {"5 nm": 34.3, "10 nm": 25.5, "20 nm": 21.2}}, "(111), with the current along [1-10]": {"film": {"5 nm": 41.1, "10 nm": 35.1, "20 nm": 31.9}, "line": {"5 nm": 54.5, "10 nm": 42.2, "20 nm": 35.6}}, "(111), with the current at right angles to [1-10]": {"film": {"5 nm": 24.7, "10 nm": 20.4, "20 nm": 18.3}, "line": {"5 nm": 31.9, "10 nm": 23.9, "20 nm": 19.9}}}, "mean_resistivity_of_a_10_nm_line": {"range_across_methods_as_percent_of_their_mean": 7.9, "over_copper's_in_the_same_functional": {"r²SCAN": 4.52, "PBEsol": 4.53, "RPBE": 4.53, "r²SCAN with spin–orbit coupling": 4.54}}, "mean_resistivity_of_a_5_nm_line": {"range_across_methods_as_percent_of_their_mean": 7.0, "over_copper's_in_the_same_functional": {"r²SCAN": 3.38, "PBEsol": 3.38, "RPBE": 3.37, "r²SCAN with spin–orbit coupling": 3.39}}, "run_times": ["r²SCAN relaxation of the crystal, with a search for lower electronic states, in the DFT code (5 atoms): 286 s on 32 vCPUs (Intel Xeon).", "PBEsol relaxation of the crystal, with a search for lower electronic states, in the DFT code (5 atoms): 249 s on 32 vCPUs (Intel Xeon).", "RPBE relaxation of the crystal, with a search for lower electronic states, in the DFT code (5 atoms): 142 s on 32 vCPUs (AMD EPYC).", "r²SCAN phonons and phonon-limited resistivity, in the DFT code (5 atoms): 2,213 s on 32 vCPUs (Intel Xeon).", "PBEsol phonons and phonon-limited resistivity, in the DFT code (5 atoms): 1,213 s on 32 vCPUs (Intel Xeon).", "RPBE phonons and phonon-limited resistivity, in the DFT code (5 atoms): 1,448 s on 32 vCPUs (AMD EPYC 9755).", "r²SCAN with spin–orbit coupling phonons and phonon-limited resistivity, in the DFT code (5 atoms): 539 s on one H100."]}